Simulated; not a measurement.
{"material": "amorphous Ta₃₉Zr₃₂Hf₂₉ oxide", "family": "optical oxide films and glasses", "design": {"base": "Ta", "second": "Zr", "second_percent": 32, "third": "Hf", "third_percent": 29, "fourth": null, "fourth_percent": 0}, "nominal_atomic_percent": {"Hf": 9.08, "O": 68.7, "Ta": 12.21, "Zr": 10.02}, "method": "One cell of this glass, which learned potentials quenched from the melt and DFT then relaxed. One cell's values scatter about the glass's. Springs kept the hot anions from pairing. So fast a quench leaves more disorder than a real glass has, and the composition may really crystallise or unmix. VASP then calculated the cells in r²SCAN+rVV10 at one k-point, without spin. A cell counts as relaxed if no force is over 0.15 eV/Å. A learned potential proposes how the ions follow a strain or a field, and directions in which it slides are pinned. That can leave one cell's modulus a fifth too high. The moduli are Voigt's averages, an upper bound. Neighbours are counted within 1.32 times the cation's usual distance to its three nearest anions, and their means are over the cations. The mean bond length averages each kind of bond's median. The formation energy is from the elements' crystals and molecules, whose runs had their own cutoff and k-meshes, with no correction. The electrons' responses are plain r²SCAN's. The spectrum is of independent electrons on a finer mesh, with the empty bands raised by HSE06's shift. Tauc's line is fitted where α is 30,000 to 200,000 per cm, and no gap is given where it ends well below the cells' lowest transitions. The index is at 633 nm, from ε∞ in a finite field, with that spectrum's dispersion.", "check_against_measurements": {"summary": "Against measurements on dense films and bulk glasses of oxides and oxynitrides, this method's mean error, and its root-mean-square error in a change, were: density 1% low and 5% (45 cases); Young's modulus 18% low and 21% (29 cases); index 1% high and 3% (34 cases); dielectric constant κ 3% low and 37% (76 cases); Tauc gap 13% low and 23% (31 cases, and 1 with no value). Over amorphous materials of all sorts, they were 1% high and 2% for 50 bond lengths, and 1% high and 13% for 53 coordination numbers. No formation energy or thermal conductivity was compared.", "properties": {"density": {"bar": "met", "least_change_taken_as_resolved": "12%"}, "Young's modulus": {"bar": "missed, with an error in a change of 21% (23% among films), against a bar of 11% and 64% for predicting no change", "least_change_taken_as_resolved": "26%"}, "refractive index": {"bar": "missed, with an error in a change of 4.1% among films, against a bar of 3.5% and 19% for predicting no change", "least_change_taken_as_resolved": "7%"}, "dielectric constant κ": {"bar": "missed, with an error in a change of 37% (45% among films), against a bar of 15% and 90% for predicting no change", "least_change_taken_as_resolved": "57%"}, "Tauc gap": {"bar": "missed, with an error in a change of 23%, against a bar of 9% and 39% for predicting no change", "least_change_taken_as_resolved": "26%"}, "mean bond length": {"bar": "missed, with an error in a change of 2.7% among films, against a bar of 2% and 22% for predicting no change", "least_change_taken_as_resolved": "4%"}, "mean coordination number": {"bar": "missed, with an error in a change of 13% (15% among films), against a bar of 10% and 69% for predicting no change", "least_change_taken_as_resolved": "17%"}}}, "known_limit": "In the comparison with measurements, five of nine films with much La or Zr had a calculated κ of 1.6 to 1.8 times the measured one, though two of LaLuO₃ had a third too little. So a rise in κ that comes from adding either may not be real.", "atoms_in_the_cell": {"Hf": 9, "O": 68, "Ta": 12, "Zr": 10}, "density_g_per_cm3": 7.483, "youngs_modulus_gpa": 109.255, "mean_coordination": 6.194, "mean_bond_length_angstrom": 2.062, "formation_energy_ev_per_atom": -3.4, "static_dielectric_constant": 19.22, "refractive_index": 2.129, "tauc_gap_ev": 4.815, "bulk_modulus_gpa": 89.537, "shear_modulus_gpa": 42.131, "electronic_dielectric_constant": 4.372, "hse06_gap_between_levels_at_gamma_ev": 5.063, "failures": [], "structure_from_the_learned_potential": {"cubic_cell_side_angstrom": 10.884, "positions_angstrom": {"Hf": [[5.195, 7.973, 2.641], [2.338, 3.517, 9.0], [0.402, 0.882, 2.239], [4.347, 10.855, 2.59], [7.86, 0.363, 9.959], [10.564, 5.693, 8.899], [3.539, 8.321, 10.384], [5.599, 2.365, 8.423], [7.893, 5.81, 1.237]], "O": [[7.796, 0.797, 1.193], [1.985, 7.906, 9.106], [10.374, 7.921, 9.314], [3.698, 9.824, 4.108], [9.664, 2.014, 3.805], [9.666, 7.192, 5.351], [0.424, 6.828, 7.048], [1.791, 5.377, 8.439], [0.117, 1.775, 6.299], [8.797, 6.644, 8.004], [6.838, 3.336, 3.045], [3.569, 2.269, 4.446], [1.375, 8.34, 0.645], [9.455, 1.485, 9.468], [5.807, 7.71, 4.54], [4.085, 6.442, 10.478], [9.179, 4.231, 1.845], [9.007, 0.701, 6.929], [9.638, 5.676, 10.757], [1.213, 8.789, 3.484], [1.366, 1.726, 8.853], [8.049, 8.644, 3.433], [8.303, 9.542, 8.396], [10.606, 9.794, 5.662], [2.542, 0.494, 6.379], [9.782, 4.216, 7.93], [5.421, 2.058, 6.423], [0.796, 0.321, 0.267], [8.608, 7.809, 1.14], [5.584, 1.383, 3.238], [2.741, 3.152, 7.036], [6.462, 4.257, 0.607], [2.629, 2.774, 0.014], [6.121, 6.651, 1.704], [4.001, 1.156, 8.995], [4.298, 6.48, 7.338], [0.495, 4.006, 9.995], [4.893, 4.474, 4.691], [0.476, 6.205, 3.552], [7.902, 8.665, 6.208], [4.648, 1.024, 0.757], [3.836, 8.947, 1.427], [7.144, 6.494, 10.163], [9.707, 10.522, 2.642], [5.422, 10.124, 6.487], [2.498, 0.607, 1.925], [3.602, 6.869, 3.361], [6.667, 4.177, 8.338], [6.159, 9.798, 2.336], [1.169, 3.93, 4.982], [9.603, 4.695, 5.384], [0.456, 2.769, 1.751], [2.643, 8.8, 6.707], [7.157, 9.518, 10.825], [6.729, 0.603, 8.244], [8.1, 5.895, 3.366], [2.486, 10.179, 9.777], [9.61, 9.819, 10.833], [7.862, 0.165, 4.951], [7.397, 3.349, 5.49], [4.692, 9.014, 8.982], [1.338, 5.599, 1.274], [1.004, 0.726, 4.209], [6.907, 6.047, 5.925], [6.652, 2.022, 10.17], [4.329, 3.817, 9.218], [2.386, 6.247, 5.646], [0.146, 10.136, 8.307]], "Ta": [[9.775, 0.593, 5.11], [0.037, 4.385, 0.884], [8.152, 9.657, 1.815], [7.254, 10.404, 6.679], [2.089, 2.293, 5.559], [2.49, 6.971, 7.508], [10.663, 1.095, 8.131], [5.61, 2.747, 4.677], [7.862, 7.255, 4.697], [0.419, 5.662, 5.264], [0.559, 9.41, 10.216], [2.823, 0.975, 10.851]], "Zr": [[6.363, 2.212, 1.314], [5.579, 5.253, 9.986], [8.65, 3.774, 3.832], [8.355, 8.073, 9.921], [1.837, 7.295, 2.429], [8.066, 4.75, 7.021], [1.916, 9.825, 5.014], [9.804, 8.376, 7.127], [3.848, 10.349, 7.747], [4.581, 6.274, 5.302]]}}, "structure_relaxed_by_dft": {"cubic_cell_side_angstrom": 10.864, "positions_angstrom": {"Hf": [[5.255, 7.78, 2.481], [2.39, 3.532, 9.022], [0.41, 0.906, 2.281], [4.33, 10.714, 2.556], [7.753, 0.316, 9.902], [10.585, 5.695, 8.869], [3.451, 8.331, 10.351], [5.571, 2.4, 8.409], [7.954, 5.721, 1.182]], "O": [[7.719, 0.728, 1.168], [1.902, 7.902, 9.1], [10.313, 7.928, 9.285], [3.657, 9.848, 4.155], [9.683, 2.026, 3.788], [9.715, 7.223, 5.301], [0.438, 6.849, 7.042], [1.815, 5.365, 8.379], [0.116, 1.818, 6.359], [8.807, 6.635, 7.943], [6.854, 3.237, 3.061], [3.577, 2.326, 4.488], [1.326, 8.367, 0.665], [9.336, 1.505, 9.537], [5.872, 7.644, 4.376], [3.98, 6.458, 10.38], [9.264, 4.249, 1.883], [8.919, 0.822, 6.97], [9.693, 5.679, 10.758], [1.207, 8.748, 3.554], [1.325, 1.776, 8.926], [8.125, 8.636, 3.402], [8.246, 9.539, 8.34], [10.553, 9.845, 5.695], [2.553, 0.524, 6.418], [9.775, 4.192, 7.938], [5.476, 1.966, 6.398], [0.741, 0.337, 0.29], [8.502, 7.74, 1.106], [5.488, 1.338, 3.196], [2.823, 3.142, 7.077], [6.597, 4.128, 0.621], [2.666, 2.805, 0.078], [5.994, 6.415, 1.383], [3.922, 1.239, 8.978], [4.318, 6.504, 7.299], [0.554, 4.046, 9.99], [4.944, 4.465, 4.711], [0.517, 6.165, 3.509], [7.904, 8.668, 6.146], [4.61, 0.888, 0.717], [3.762, 8.782, 1.488], [7.213, 6.366, 10.038], [9.706, 10.512, 2.553], [5.414, 9.994, 6.37], [2.477, 0.558, 1.941], [3.665, 6.807, 3.341], [6.651, 4.154, 8.327], [6.136, 9.647, 2.285], [1.177, 3.952, 5.07], [9.574, 4.744, 5.365], [0.539, 2.789, 1.764], [2.653, 8.841, 6.757], [7.081, 9.448, 10.756], [6.518, 0.489, 8.244], [7.997, 5.885, 3.299], [2.44, 10.183, 9.766], [9.518, 9.769, 10.822], [7.862, 0.217, 4.946], [7.394, 3.366, 5.492], [4.64, 9.007, 8.972], [1.463, 5.635, 1.26], [1.008, 0.766, 4.265], [6.904, 6.079, 5.913], [6.554, 1.962, 10.133], [4.365, 3.852, 9.291], [2.395, 6.322, 5.621], [0.082, 10.212, 8.332]], "Ta": [[9.764, 0.673, 5.171], [0.141, 4.417, 0.914], [8.164, 9.62, 1.761], [7.205, 10.392, 6.643], [2.1, 2.309, 5.602], [2.511, 6.993, 7.492], [10.573, 1.198, 8.202], [5.603, 2.709, 4.654], [7.892, 7.252, 4.66], [0.43, 5.703, 5.251], [0.518, 9.422, 10.194], [2.777, 0.993, 10.839]], "Zr": [[6.318, 2.148, 1.307], [5.555, 5.28, 10.148], [8.643, 3.779, 3.839], [8.295, 8.029, 9.861], [1.894, 7.33, 2.43], [8.038, 4.762, 7.038], [1.904, 9.833, 5.062], [9.784, 8.386, 7.104], [3.935, 10.4, 7.723], [4.629, 6.282, 5.276]]}}, "run_times": ["melt and quench on the learned potential PET-MAD-S 1.6 (with VASP's single points, to correct its pressure), 6 runs (99 atoms): 5,233 to 12,994 s each on 4 vCPUs (AMD EPYC, Intel Xeon).", "r²SCAN+rVV10 relaxation in VASP, 6 runs (99 atoms): 619 to 1,696 s each on 16 vCPUs (AMD EPYC, Intel Xeon).", "r²SCAN response to a field in VASP, 4 runs (99 atoms): 1,136 to 3,848 s each on 16 vCPUs (AMD EPYC, Intel Xeon).", "r²SCAN+rVV10 force constants in VASP, 4 runs (99 atoms): 466 to 996 s each on 16 vCPUs (AMD EPYC, Intel Xeon).", "r²SCAN+rVV10 elastic constants in VASP, 6 runs (99 atoms): 820 to 2,060 s each on 16 vCPUs (AMD EPYC, Intel Xeon).", "HSE06 levels in VASP, 4 runs (99 atoms): 171 to 573 s each on 16 vCPUs (AMD EPYC, Intel Xeon).", "r²SCAN optical spectrum in VASP, 4 runs (99 atoms): 877 to 1,386 s each on 16 vCPUs (AMD EPYC)."]}